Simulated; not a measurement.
{"formula": "Ra2USe4", "space_group": "Pbam", "property": "relaxed structure and formation energy", "method": {"name": "r²SCAN+rVV10", "program": "dft", "known_error": "On compounds of Pa to Cm in our tests, with or without rVV10, it missed over 50 measured formation enthalpies by 0.07 to 0.08 eV per atom and 147 volumes by 2.2% on average."}, "notes": ["DFT took every step of the relaxation. No distortion of lower symmetry was looked for, except any that an order of spins or orbitals brings, so the crystal may be unstable against one.", "The values with spin–orbit coupling rest on a further run, with no atom moved and the spins started along c. All the others leave it out. With Pa to Cm we haven't tested the coupling's effect on the formation energy against measurement, and it can differ much between functionals and between programs.", "The hull is built from a list of measured and predicted phases of these elements, in the same method. Most of those were relaxed by a learned potential and then loosely by DFT, which in a few left the potential's cell as it was.", "In our tests the cohesive energies of Th to Cm missed by up to 1 eV per atom.", "A label such as Se1 counts that element's sites, in the structure's order.", "The formation energy is relative to bcc Ra, α-U and trigonal Se.", "Our list of phases has no other structure of this formula, so none was compared.", "Nearly all the compounds of Ra from which the hull is built are copies of like elements' compounds, so a missing competing phase is likelier than usual.", "A partly filled 5f shell has several states in r²SCAN, and a calculation can end in one that is up to 0.1 eV per atom above the lowest, with another gap and another ranking of the magnetic orders.", "The moments on uranium are the spins alone, without the orbital moment, which opposes the spin and is usually as large or larger. The real moments on uranium, and their order, may be quite different, or they may vanish.", "Radium and uranium have no stable isotopes, so this crystal is radioactive.", "With spin–orbit coupling a gap in r²SCAN+rVV10 is usually too narrow, so it needn't be nearer the real one than the gap without.", "r²SCAN+rVV10 can choose the wrong magnetic order, or give one to a crystal that really has none."], "caution": "Some of these results are doubtful; see the notes after them.", "structure": {"cell": {"a": 8.222, "b": 13.026, "c": 4.547}, "sites": [["Ra", "4g", 0.0798, 0.3214, 0], ["U", "2b", 0, 0, 0.5], ["Se", "4g", 0.2119, 0.0529, 0], ["Se", "4h", 0.1318, 0.8042, 0.5]], "relaxed_in": "r²SCAN+rVV10", "before_relaxation": {"source": "a guess, made by putting other elements into another crystal's structure, with its cell estimated from like compounds, by learned potentials and a fit to DFT's volumes", "space_group": "Pbam", "cell": {"a": 8.646, "b": 13.02, "c": 4.509}, "sites": [["Ra", "4g", 0.0849, 0.3189, 0], ["U", "2b", 0, 0, 0.5], ["Se", "4g", 0.2195, 0.0508, 0], ["Se", "4h", 0.1293, 0.8017, 0.5]]}}, "values": {"formation_energy_eV_per_atom": -1.974, "energy_above_hull_meV_per_atom": 27, "cohesive_energy_eV_per_atom": 4.85, "band_gap_eV": 0.64, "gap_is_direct": false, "least_direct_gap_eV": 0.9, "density_g_per_cm3": 6.86, "volume_Å3_per_atom": 34.78, "magnetic_order": "antiferromagnetic", "kind_of_order_is_decided_in_this_method": false, "net_moment_μB_per_formula_unit": 0.0, "formation_energy_with_spin_orbit_eV_per_atom": -1.974, "band_gap_with_spin_orbit_eV": 0.53, "dimensions_of_bonding": 3, "is_polar": false, "nearest_neighbours_Å": {"U–Se": 2.77, "Ra–Se": 3.29}, "neighbours": {"Ra": "7 Se at 3.29 to 3.66 Å", "U": "6 Se (2 at 2.77 and 4 at 2.95 Å) [USe₆ octahedron, angles 79 to 101°]", "Se1": "2 U at 2.95 Å (101° apart) and 3 Ra (1 at 3.44, 1 at 3.47 and 1 at 3.66 Å)", "Se2": "1 U at 2.77 Å and 4 Ra (2 at 3.29 and 2 at 3.30 Å)"}, "lowest_mixture_of_other_formulas": [{"formula": "Ra4USe6", "space_group": "R-3c", "share_of_atoms": 0.673, "formation_energy_eV_per_atom": -2.107, "structure_is_by_analogy": true}, {"formula": "RaU2Se5", "space_group": "I4/mcm", "share_of_atoms": 0.327, "formation_energy_eV_per_atom": -1.783, "structure_is_by_analogy": true}], "energy_above_that_mixture_meV_per_atom": 27}, "notes_on_the_results": {"notes": ["Through its 7 Se, Ra shares faces with 2 Ra, edges with 3 Ra and 4 U, and corners with 6 Ra and 2 U. Through its 6 Se, U shares edges with 8 Ra and 2 U, and corners with 4 Ra.", "The relaxed crystal is itself among the listed phases, one built by analogy with a form of Ba₂USe₄.", "The magnetic order is undecided, since the lowest states are too close to rank with confidence.", "The band gap is indirect, from the zone-boundary point k = (0.5, 0.5, 0) to the zone-boundary point k = (0.5, 0, 0.5). The least direct gap lies at the zone-boundary point k = (0.5, 0.5, 0.5). r²SCAN puts the filled 5f levels of uranium too high and the empty ones too low, so the real gap may be much wider than r²SCAN's. Here k is in the reciprocal axes of the conventional cell."]}, "run_times": {"relaxation_and_ground_state": ["r²SCAN+rVV10 single point, 11 runs (spin-polarised): from 1.8 min (14 atoms, 64 k-points, light settings) to 5.8 min (28 atoms, 20 k-points, light settings) on 16 vCPUs (Intel Xeon), summing to 39 min.", "r²SCAN+rVV10 single point, 2 runs (14 atoms, 40 k-points, light settings): 46 s and 4.4 min (spin-polarised) on 4 vCPUs (Intel Xeon).", "r²SCAN+rVV10 single point (56 atoms, 16 k-points, spin-polarised, light settings): 20 min on 32 vCPUs (Intel Xeon).", "r²SCAN+rVV10 relaxation (14 atoms, 40 k-points, spin-polarised, 11 steps): 9.5 min on 16 vCPUs (Intel Xeon).", "r²SCAN+rVV10 single point with band energies, 3 runs (14 atoms, spin-polarised): from 6.3 min (30 k-points, bands at 13 k-points) to 27 min (96 k-points, bands at 45 k-points) on 16 vCPUs (Intel Xeon), summing to 43 min.", "r²SCAN+rVV10+SOC single point with band energies, 2 runs (14 atoms, 30 k-points): 11 min (bands at 13 k-points) and 2.3 h (with a search for the band edges over many further k-points) on 16 vCPUs (Intel Xeon).", "Together these used 74 vCPU-hours."]}}